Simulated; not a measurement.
{"series": "Core levels after a step on hydroxylated bixbyite In₂O₃(111), with 3.4 bridging OH per nm²: M(NMe₂)₄ binds at O–H and loses NMe₂ as HNMe₂", "what_changes": "the central atom M", "about": "These values are gathered from the members' own records, and the series may have further members that aren't given here. A pair of members is compared in the methods that have both. The methods disagree on it if two put it in opposite orders, each by more than any stated margin, and it's otherwise too close to tell if one is within that margin. Signs are counted likewise. A percentage is null where the mean size is within the margin. Agreement between methods doesn't show that they're right.", "quantities": [{"quantity": "N 1s binding energy from the clean face's vacuum level, in eV", "methods_and_checks": ["Plane-wave PAW DFT in VASP 6.6.1, as the difference of total energies with and without a core hole, corrected on a surface for the hole's periodic images. Each functional takes the same structure, which r²SCAN+rVV10 in our DFT code relaxed, mostly from a learned potential's proposal. Each element's binding energies are tied to one measured line, so the functionals' agreement on their size shows little, and it's their changes between members that test them. The runs have a frozen core, and on our test molecules r²SCAN's 2p shifts of Al, Si, P and S were on average 6 to 7% larger than all-electron PySCF's, by up to 0.6 eV, and some metals' were off by as large a share or more. A small shift whose initial- and final-state parts nearly cancel can be off by a larger one. A member with unlike atoms of an element gives the sort that its note names. Unless the quantity names an element, that atom can be of another element from one member to the next, as the one that binds comes first. Outside metals each face has its own zero, its vacuum level, so a change of binding energy between faces includes that of their potentials, and spectra wouldn't show it as it stands. Members can differ in their site and coverage, and their own records have the known errors."], "members": [{"member": "Hf", "note": "1s of N in C6H18HfN3, bonded to 2 C and Hf; its sort is unchecked against measurements", "r²SCAN": 401.81, "HSE06": 401.83, "PBEsol": 402.03}, {"member": "Sn", "note": "1s of N in C6H18N3Sn, bonded to 2 C and Sn, and to In of the surface; its sort is unchecked against measurements", "r²SCAN": 403.12, "HSE06": 403.23, "PBEsol": 403.28}, {"member": "Ti", "note": "1s of N in C6H18N3Ti, bonded to 2 C and Ti, and to In of the surface; its own record has a doubt; its sort is unchecked against measurements", "r²SCAN": 402.36, "HSE06": 402.42, "PBEsol": 402.53}], "agreement": {"margin": 0.1, "all methods": {"on_each_member's_sign": {"agree": 3, "disagree": 0}, "on_each_pair's_order": {"agree": 3, "disagree": 0}}, "HSE06 against r²SCAN": {"on_each_member's_sign": {"agree": 3, "disagree": 0}, "on_each_pair's_order": {"agree": 3, "disagree": 0}, "mean_difference": 0.0633, "mean_absolute_difference_as_percent_of_the_mean_size": 0.0, "mean_absolute_difference_in_changes_between_members_as_percent_of_their_mean_size": 6.9}, "PBEsol against r²SCAN": {"on_each_member's_sign": {"agree": 3, "disagree": 0}, "on_each_pair's_order": {"agree": 3, "disagree": 0}, "mean_difference": 0.183, "mean_absolute_difference_as_percent_of_the_mean_size": 0.0, "mean_absolute_difference_in_changes_between_members_as_percent_of_their_mean_size": 4.6}}}, {"quantity": "C 1s binding energy from the clean face's vacuum level, in eV", "methods_and_checks": ["Plane-wave PAW DFT in VASP 6.6.1, as the difference of total energies with and without a core hole, corrected on a surface for the hole's periodic images. Each functional takes the same structure, which r²SCAN+rVV10 in our DFT code relaxed, mostly from a learned potential's proposal. Each element's binding energies are tied to one measured line, so the functionals' agreement on their size shows little, and it's their changes between members that test them. The runs have a frozen core, and on our test molecules r²SCAN's 2p shifts of Al, Si, P and S were on average 6 to 7% larger than all-electron PySCF's, by up to 0.6 eV, and some metals' were off by as large a share or more. A small shift whose initial- and final-state parts nearly cancel can be off by a larger one. A member with unlike atoms of an element gives the sort that its note names. Unless the quantity names an element, that atom can be of another element from one member to the next, as the one that binds comes first. Outside metals each face has its own zero, its vacuum level, so a change of binding energy between faces includes that of their potentials, and spectra wouldn't show it as it stands. Members can differ in their site and coverage, and their own records have the known errors."], "members": [{"member": "Hf", "note": "1s of C in C6H18HfN3, bonded to 3 H and N; its sort is unchecked against measurements", "r²SCAN": 289.57, "HSE06": 289.57, "PBEsol": 289.58}, {"member": "Sn", "note": "1s of C in C6H18N3Sn, bonded to 3 H and N; its sort is unchecked against measurements", "r²SCAN": 290.04, "HSE06": 290.07, "PBEsol": 289.99}, {"member": "Ti", "note": "1s of C in C6H18N3Ti, bonded to 3 H and N; its own record has a doubt; its sort is unchecked against measurements", "r²SCAN": 289.8, "HSE06": 289.83, "PBEsol": 289.75}], "agreement": {"margin": 0.1, "all methods": {"on_each_member's_sign": {"agree": 3, "disagree": 0}, "on_each_pair's_order": {"agree": 3, "disagree": 0}}, "HSE06 against r²SCAN": {"on_each_member's_sign": {"agree": 3, "disagree": 0}, "on_each_pair's_order": {"agree": 3, "disagree": 0}, "mean_difference": 0.02, "mean_absolute_difference_as_percent_of_the_mean_size": 0.0, "mean_absolute_difference_in_changes_between_members_as_percent_of_their_mean_size": 6.4}, "PBEsol against r²SCAN": {"on_each_member's_sign": {"agree": 3, "disagree": 0}, "on_each_pair's_order": {"agree": 3, "disagree": 0}, "mean_difference": -0.03, "mean_absolute_difference_as_percent_of_the_mean_size": 0.0, "mean_absolute_difference_in_changes_between_members_as_percent_of_their_mean_size": 12.8}}}, {"quantity": "shift from the substrate's own line, of a surface atom that the species has changed, in eV", "methods_and_checks": ["Plane-wave PAW DFT in VASP 6.6.1, as the difference of total energies with and without a core hole, corrected on a surface for the hole's periodic images. Each functional takes the same structure, which r²SCAN+rVV10 in our DFT code relaxed, mostly from a learned potential's proposal. Each element's binding energies are tied to one measured line, so the functionals' agreement on their size shows little, and it's their changes between members that test them. The runs have a frozen core, and on our test molecules r²SCAN's 2p shifts of Al, Si, P and S were on average 6 to 7% larger than all-electron PySCF's, by up to 0.6 eV, and some metals' were off by as large a share or more. A small shift whose initial- and final-state parts nearly cancel can be off by a larger one. A member with unlike atoms of an element gives the sort that its note names. Unless the quantity names an element, that atom can be of another element from one member to the next, as the one that binds comes first. Outside metals each face has its own zero, its vacuum level, so a change of binding energy between faces includes that of their potentials, and spectra wouldn't show it as it stands. Members can differ in their site and coverage, and their own records have the known errors."], "members": [{"member": "Hf", "note": "1s of surface O bonded to 3 In, and to Hf of the species; its sort is unchecked against measurements", "r²SCAN": 0.27, "HSE06": 0.28, "PBEsol": 0.25}, {"member": "Sn", "note": "3d5/2 of surface In bonded to 5 O, and to N of the species; its sort is unchecked against measurements", "r²SCAN": -0.09, "HSE06": -0.08, "PBEsol": -0.09}, {"member": "Ti", "note": "3d5/2 of surface In bonded to 5 O, and to N of the species; its own record has a doubt; its sort is unchecked against measurements", "r²SCAN": -0.12, "HSE06": -0.12, "PBEsol": -0.12}], "agreement": {"margin": 0.1, "all methods": {"on_each_member's_sign": {"agree": 2, "disagree": 0, "too_close_to_tell": 1}, "on_each_pair's_order": {"agree": 2, "disagree": 0, "too_close_to_tell": 1}}, "HSE06 against r²SCAN": {"on_each_member's_sign": {"agree": 2, "disagree": 0, "too_close_to_tell": 1}, "on_each_pair's_order": {"agree": 2, "disagree": 0, "too_close_to_tell": 1}, "mean_difference": 0.00667, "mean_absolute_difference_as_percent_of_the_mean_size": 4.2, "mean_absolute_difference_in_changes_between_members_as_percent_of_their_mean_size": 2.6}, "PBEsol against r²SCAN": {"on_each_member's_sign": {"agree": 2, "disagree": 0, "too_close_to_tell": 1}, "on_each_pair's_order": {"agree": 2, "disagree": 0, "too_close_to_tell": 1}, "mean_difference": -0.00667, "mean_absolute_difference_as_percent_of_the_mean_size": 4.2, "mean_absolute_difference_in_changes_between_members_as_percent_of_their_mean_size": 5.1}}}]}